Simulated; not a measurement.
{"formula": "CsYTe3O8", "space_group": "R-3", "property": "relaxed structure and ground state", "method": {"name": "BEEF-vdW", "program": "VASP 6.6.1", "in_general": "The crystal is relaxed with density functional theory in VASP, a plane-wave PAW code, using BEEF-vdW, a nonlocal van der Waals functional that was trained on molecules, solids and surfaces, with spin. DFT starts from a learned potential's guess (PET-MAD or PET-OMat) where that lies near the starting structure, and from the starting structure too where the guess goes far. A few collinear magnetic orders are tried wherever a moment survives, and the relaxation keeps the starting symmetry unless such an order lowers it. All this is at 0 K, for perfectly ordered crystals, without zero-point energy, spin–orbit coupling or a Hubbard U. VASP gives the energies, forces and stresses, and our own optimiser moves the atoms and the cell, with the stress corrected for the finite cutoff."}, "values": {"volume_Å3_per_atom": 18.48, "density_g_per_cm3": 5.06, "formation_energy_eV_per_atom": -1.723, "band_gap_eV": 3.52, "least_direct_gap_eV": 3.56, "magnetic_order": "none"}, "structure": {"cell": {"a": 7.483, "c": 29.732}, "sites": [["Cs", "6c", 0, 0, 0.1426], ["Y", "3a", 0, 0, 0], ["Y", "3b", 0, 0, 0.5], ["Te", "18f", 0.0003, 0.4897, 0.9392], ["O", "6c", 0, 0, 0.2609], ["O", "6c", 0, 0, 0.3828], ["O", "18f", 0.0081, 0.2465, 0.9523], ["O", "18f", 0.0437, 0.5417, 0.1231]], "relaxed_in": "BEEF-vdW", "starting_structure": "a measured one from the Crystallography Open Database", "before_relaxation": {"space_group": "R-3", "cell": {"a": 7.377, "c": 28.933}, "sites": [["Cs", "6c", 0, 0, 0.1426], ["Y", "3a", 0, 0, 0], ["Y", "3b", 0, 0, 0.5], ["Te", "18f", 0.0017, 0.4951, 0.94], ["O", "6c", 0, 0, 0.2593], ["O", "6c", 0, 0, 0.3819], ["O", "18f", 0.0063, 0.2477, 0.9513], ["O", "18f", 0.0424, 0.5274, 0.1228]]}}, "measured": ["Measured at 298 K: a = 7.377 Å and c = 28.933 Å (Kim et al., Inorganic Chemistry, 2014; COD 4341956). The relaxed volume is 5.7% larger. In the measured cell, the relaxed fractional coordinates put every atom within 0.11 Å of its measured place."], "notes_on_the_results": {"notes": ["Relaxed CsYTe₃O₈: space group R-3, 26 atoms in the primitive cell, 18.48 Å³ per atom, 5.06 g/cm³", "Neighbours: Cs has 13 O at 3.17 to 3.94 Å. Y1 and Y2 have 6 O at 2.28 to 2.30 Å [YO₆ octahedron, angles 86 to 94°]. Te has 4 O (1 at 1.88, 1 at 1.89 and 2 at 2.19 Å, the nearest two 100° apart). O1 has 3 Te at 2.19 Å and 1 Cs at 3.52 Å. O2 has 3 Te at 2.19 Å. O3 has 1 Te at 1.89 Å, 1 Y at 2.30 Å and 1 Cs at 3.35 Å. O4 has 1 Te at 1.88 Å, 1 Y at 2.28 Å and 3 Cs (1 at 3.17, 1 at 3.65 and 1 at 3.94 Å). The shortest Cs–Te distance is 4.40 Å.", "Formation energy: −1.723 eV per atom, from bcc Cs (space group Im-3m), hcp Y (space group P6_3/mmc), trigonal Te (space group P3_121) and O₂ molecules.", "Magnetism: no moments survive from a start with parallel spins.", "Band gap (BEEF-vdW): 3.52 eV, indirect, from a point near k = (0, 0.35, 0.43) to a point near k = (0.37, 0.24, 0.55). The least direct gap is 3.56 eV, at a point near k = (0.43, −0.14, 0.25). Here k is in the reciprocal axes of the conventional cell."]}, "run_times": {"this_calculation": ["VASP, BEEF-vdW single point, 2 runs (26 atoms): 1.8 min (16 k-points, spin-polarised, light settings) and 2.9 min (49 k-points) on 32 vCPUs (AMD EPYC).", "The learned potential PET-OMat, finite-difference Hessian to precondition DFT's relaxation (26 atoms): 10 s on 4 vCPUs (Intel Xeon).", "VASP, BEEF-vdW relaxation (26 atoms, 16 k-points, 4 steps): 2.8 min on 32 vCPUs (Intel Xeon).", "VASP, BEEF-vdW single point with band energies (26 atoms, 25 k-points, bands at 130 k-points): 12 min on 32 vCPUs (AMD EPYC).", "Together these used 10 vCPU-hours."]}}